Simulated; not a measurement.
{"formula": "LaGaTiO5", "space_group": "C2/c", "property": "surface energy and band edges", "of": {"face": "(1 1 0)", "termination": "O, with LaGaO at 1.64 Å beneath it as cut"}, "method": {"name": "r²SCAN on a slab, with HSE06 for the band edges that are marked so", "program": "dft", "known_error": "In our tests on ten faces, ionisation energies were on average 0.4 eV off in HSE06 and 0.8 in r²SCAN, and up to 1.1 and 1.7 too low (MgO), and seven faces' affinities 0.3 and 0.4 eV off on average, and up to 0.9 and 1.2; the surface energy is untested."}, "notes": ["The band edges are the crystal's own, and leave out the face's states in the gap.", "The cut isn't flat, but goes round some atoms.", "The cut breaks 15.1 La–O (2.48 to 2.51 Å) and 5.0 Ti–O (1.99 Å) bonds per nm², for the two new faces together.", "The slab is bare and stoichiometric. A learned potential (PET-OMat) chose its cut and starting positions, from which r²SCAN relaxed it, with its middle held. A reconstruction may have been missed.", "The remaining notes are on the crystal's structure and ground state.", "In a wide-gap oxide of Ti, V, Nb, Ta, Mo or W, the gap in r²SCAN is typically 0 to 15% below the measured edge of absorption, by our tests."], "values": {"surface_energy_J_per_m2": 1.16, "ionisation_energy_eV": 6.89, "electron_affinity_eV": 3.54, "ionisation_energy_hse06_eV": 7.66, "electron_affinity_hse06_eV": 3.11, "gap_at_face_eV": 3.13, "filled_surface_states_above_valence_top_eV": 0.22, "tensile_surface_stress_averaged_over_directions_N_per_m": 1.6, "outer_atoms_move_out_from_slab_middle_A": {"O": -0.5}}, "structure": {"cell": {"a": 6.709, "b": 9.115, "c": 7.216, "beta": 112.3}, "sites": [["La", "4e", 0, 0.3304, 0.25], ["Ga", "4e", 0, 0.6842, 0.25], ["Ti", "4a", 0, 0, 0], ["O", "4e", 0, 0.0655, 0.25], ["O", "8f", 0.1034, 0.2029, 0.5965], ["O", "8f", 0.1937, 0.4435, 0.9256]], "relaxed_in": "r²SCAN", "starting_structure": "a calculated one from the Alexandria database", "slab": {"atoms": 64, "thickness_A": 20.5, "surface_cell": {"a": 5.66, "b": 7.22, "gamma": 103.0}}}, "ground_state": {"method": "r²SCAN", "program": "dft", "energy_above_hull_meV_per_atom": 30, "magnetic_order": "none"}, "notes_on_the_results": {"notes": ["Another cut of this face gives 1.08 J/m²."]}, "run_times": {"this_property": ["The learned potential PET-OMat, first guess at the structure, which DFT may not use (16 atoms): 8 s on 4 vCPUs (Intel Xeon).", "The learned potential PET-OMat, screening and relaxations of candidate slabs, 3 runs (at most 128 atoms): from 2.1 min (1 face) to 9.9 min (14 faces) on 16 vCPUs, summing to 15 min.", "r²SCAN relaxation in a fixed cell, 8 runs (cell with vacuum): from 23 s (48 atoms, 9 k-points, 8 steps) to 2.1 min (64 atoms, 9 k-points, 8 steps) on 16 vCPUs, summing to 6.5 min.", "r²SCAN single point, 12 runs (cell with vacuum): from 10 s (48 atoms, 6 k-points) to 43 s (96 atoms, 8 k-points) on 16 vCPUs, summing to 4.3 min.", "r²SCAN single point, 3 runs (16 atoms): from 15 s (72 k-points) to 19 s (64 k-points) on 4 vCPUs (Intel Xeon), summing to 52 s.", "r²SCAN single point with band energies, 4 runs (cell with vacuum): from 51 s to 89 s (both of those: 64 atoms, 12 k-points, bands at 29 k-points) on 16 vCPUs, summing to 4.9 min.", "r²SCAN single point with band energies, 2 runs (16 atoms, bands at 1 k-point): 8 s (24 k-points) and 9 s (45 k-points) on 4 vCPUs (Intel Xeon).", "HSE06 single point with band energies (16 atoms, 24 k-points, bands at 3 k-points): 12 s on 16 vCPUs (AMD EPYC).", "HSE06 single point, 4 runs (cell with vacuum): from 57 s (48 atoms, 6 k-points) to 3.2 min (64 atoms, 6 k-points) on 16 vCPUs, summing to 7.5 min.", "Together these used 10 vCPU-hours.", "These runs were for 4 cuts of its faces together."]}}